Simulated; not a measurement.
{"fragment": "CH3CH2CH2CH", "formula": "C4H8", "face": "RhAl(110)", "about": "Part of a network of reactions for the thermal atomic layer deposition of RhAl on itself. The slab was cut from the crystal at rev-vdW-DF2's lattice (a = 2.990 Å), and is 6.4 Å thick, with its lowest 50% of atoms held and Al and Rh outermost. In rev-vdW-DF2 it had the lowest surface energy of 8 endings of 5 low-index faces that aren't polar, each in its smallest cell, at chemical potentials midway between those of the film's equilibria with its two neighbouring solids. In rev-vdW-DF2's tests of this slab with Cl, CO and an adatom, a finer k-mesh than the energies' moved an energy of adsorption by up to 0.04 eV (2.3%), a wider cell (where the site was the same) by 0.009 eV (0.5%), and more held layers by 0.06 eV (3.7%), where the percentages are of those energies' mean size.", "method": "Plane-wave PAW DFT. rev-vdW-DF2 made the structures and vibrations, from starts that learned potentials proposed, and r²SCAN+rVV10, optB88-vdW and RPBE are single points on those structures. optB88-vdW is close kin to rev-vdW-DF2, so their agreement shows little, and RPBE has no dispersion, so it binds large fragments too weakly. A star marks what is adsorbed. Each fragment is alone in its cell on a clean face, where a film that grows is crowded and rough. Energies are electronic, with no zero-point energy unless they say so. The slab is Al32Rh32, with its lowest 32 atoms held, in a cell of 1.01 nm² by 25 Å, with a dipole correction. Its k-mesh is 2×2 shifted for structures and 3×3 for energies, which are extrapolated from a Gaussian smearing of 0.2 eV. Each energy had a search for lower electronic states. rev-vdW-DF2's also tested for a magnet, and the other methods have spin only where it found one. Free molecules and solids were relaxed in rev-vdW-DF2 too, in cells and meshes of their own, and each method has one cutoff for them and the slab. Atoms count as bonded within 1.22 times the sum of their covalent radii plus 0.1 Å, and hollows of different stacking aren't told apart. Wavenumbers are with the slab held still, so by the reduced mass the stretch of a bond to one of its atoms is too low, by up to about half where that atom is much the lighter.", "search": "The learned potential PET-MAD relaxed 112 starts, which were made by docking it at random sites. It then tried 64 changes to the lowest. Another learned potential relaxed 144 more starts. DFT relaxed 3 of the proposed structures.", "known_errors": ["Against 9 binding energies of H, O and small molecules on Ru, Rh and Ir, derived from measurements, the mean absolute error was 0.33 eV (29% of the mean size) in rev-vdW-DF2, 0.49 (43%) in r²SCAN+rVV10, 0.33 (29%) in optB88-vdW and 0.29 (25%) in RPBE. In rev-vdW-DF2, all of them were too strong. RPBE's error is mostly that of NH₃ and two alkanes, which it binds too weakly or not at all. In rev-vdW-DF2, 7 differences between them of over 0.2 eV (0.61 on average) were 25% off, and 100% had the right sign. So rev-vdW-DF2 missed our pass mark (0.2 eV and 25%, with differences under 50% off and 85% right in sign). Trends between faces are barely tested. No measured case had a halogen, a precursor or a large ligand, or was on Mo or a compound.", "A random 75 early fragments were searched again, about three times as hard and from another seed. In rev-vdW-DF2 that found a state over 0.1 eV lower (3% of a mean formation energy) in 6 of them, by at most 0.8 eV. The larger ones among them had had about 50 to 65 starts on PET-MAD, where later ones have 112."], "first_starts_that_became_something_else_on_PET-MAD": {"CH3CH2CHCH2*": 2, "cyclo[CH(CH3)CH2CH2]*": 1, "CH3CH2CCH* + 2 H*": 1}, "formation_energy_eV": {"reaction": "4 CH4(g) → CH3CH2CH2CH* + 4 H2(g)", "rev-vdW-DF2": 2.95, "r²SCAN+rVV10": 3.25, "optB88-vdW": 2.97, "RPBE": 4.19, "range": "1.24 eV, 37% of their mean size (0.30 eV without RPBE)", "signs": "agree"}, "in_rev-vdW-DF2": {"bonded": "C to 1 Al and 2 Rh; H to 1 Al", "bonds_to_the_slab_Å": {"C1–Rh(s)": [2.16, 2.16], "C1–Al(s)": [2.19], "H2–Al(s)": [1.93]}, "own_bonds_Å": {"C1–C3": 1.52, "C3–C6": 1.54, "C6–C9": 1.53}, "bader_charge_e": -0.54, "bader_charges_e": {"C1": -0.51, "C3": 0.07, "C6": 0.05, "C9": 0.02}, "work_function_eV": {"clean": 5.05, "with_it": 4.62}, "d_band_centre_of_the_bonded_atoms_when_clean_eV": -1.61, "largest_move_of_a_slab_atom_Å": 0.15, "wavenumbers_cm-1": "41 56 104 136 171 235 286 345 403 511 724 759 834 853 962 1034 1047 1060 1191 1224 1276 1320 1362 1408 1411 1425 1443 1452 2531 2881 2918 2926 2940 2957 2985 3006", "poses_and_their_eV_above_it_on_the_structures_mesh": [["C to 1 Al and 2 Rh; H to 1 Al", 0.0], ["C to 1 Al and 2 Rh; H to 1 Al", 0.02], ["C to 1 Al and 2 Rh; H to 1 Al", 0.08]], "structure_Å": "C1 0.00 0.00 1.43; H2 0.88 -0.62 1.80; C3 -0.61 0.47 2.74; H4 -1.57 0.97 2.56; H5 -0.83 -0.43 3.36; C6 0.31 1.41 3.56; H7 0.46 2.33 2.97; H8 -0.24 1.69 4.47; C9 1.66 0.80 3.93; H10 2.28 0.62 3.04; H11 2.22 1.48 4.58; H12 1.54 -0.15 4.46; Al(s) 1.31 -0.93 -0.05; Rh(s) 0.30 1.50 -0.09; Rh(s) -1.32 -0.78 -0.08"}, "run_times": ["a search for a fragment's poses with the learned potential PET-MAD (76 atoms): 341 s on 16 vCPUs (AMD EPYC).", "relaxations with a learned potential, and not DFT (76 atoms): 30 s on one shared H100.", "rev-vdW-DF2 relaxation of a slab, 4 runs (64 to 76 atoms): 21 to 245 s each on 16 vCPUs (AMD EPYC, Intel Xeon).", "rev-vdW-DF2 single point on a slab, with a search for lower electronic states, 3 runs (64 to 76 atoms): 12 to 422 s each on 16 vCPUs (AMD EPYC, Intel Xeon).", "r²SCAN+rVV10 single point on a slab, with a search for lower electronic states, 2 runs (64 to 76 atoms): 72 to 100 s each on 16 vCPUs (AMD EPYC).", "optB88-vdW single point on a slab, with a search for lower electronic states, 2 runs (64 to 76 atoms): 21 to 57 s each on 16 vCPUs (AMD EPYC, Intel Xeon).", "RPBE single point on a slab, with a search for lower electronic states, 2 runs (64 to 76 atoms): 18 to 22 s each on 16 vCPUs (AMD EPYC).", "rev-vdW-DF2 force constants of an adsorbate by finite differences in the DFT code, 2 runs (76 atoms): 335 to 1,273 s each on 16 vCPUs (AMD EPYC, Intel Xeon)."]}